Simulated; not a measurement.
{"formula": "HfVB3", "space_group": "Cmcm", "property": "relaxed structure and formation energy", "method": {"name": "r²SCAN", "program": "dft", "known_error": "On alloys and other crystals with few anions or none in our tests, it missed measured formation enthalpies by 0.05 eV per atom and volumes by 1.5% on average. Its competing phases and elements may have used any of our builds. Put on one zero, their energies agreed within 0.13 meV per atom in nine of ten, but about one magnetic run in fifty ended in another state."}, "notes": ["A learned potential took the relaxation's first steps, and DFT finished it. No distortion of lower symmetry was looked for, except any that an order of spins or orbitals brings, so the crystal may be unstable against one.", "The values with spin–orbit coupling rest on a further run, with no atom moved. All the others leave it out.", "The hull is built from a list of measured and predicted phases of these elements, in the same method. Most of those were relaxed by a learned potential and then loosely by DFT, which in a few left the potential's cell as it was.", "In our tests the cohesive energies of 22 transition metals missed by 0.4 eV per atom on average, and a compound carries its elements' errors in proportion.", "The states at the Fermi level are averaged over about 0.1 eV.", "A label such as B1 counts that element's sites, in the structure's order.", "The formation energy is relative to hcp Hf, bcc V and α-rhombohedral B.", "Our list of phases has no other structure of this formula, so none was compared."], "structure": {"cell": {"a": 3.293, "b": 18.906, "c": 3.082}, "sites": [["Hf", "4c", 0, 0.0733, 0.25], ["V", "4c", 0, 0.7932, 0.25], ["B", "4c", 0, 0.3776, 0.25], ["B", "4c", 0, 0.4759, 0.25], ["B", "4c", 0, 0.6724, 0.25]], "relaxed_in": "r²SCAN", "before_relaxation": {"source": "a calculated one from the Alexandria database", "space_group": "Cmcm", "cell": {"a": 3.31, "b": 18.955, "c": 3.091}, "sites": [["Hf", "4c", 0, 0.0732, 0.25], ["V", "4c", 0, 0.7934, 0.25], ["B", "4c", 0, 0.3778, 0.25], ["B", "4c", 0, 0.4758, 0.25], ["B", "4c", 0, 0.6722, 0.25]]}}, "values": {"formation_energy_eV_per_atom": -0.92, "energy_above_hull_meV_per_atom": 88, "cohesive_energy_eV_per_atom": 6.84, "band_gap_eV": 0.0, "states_at_fermi_level_per_eV_per_atom": 0.19, "unenhanced_sommerfeld_coefficient_mJ_per_K2_per_mol_of_atoms": 0.45, "density_g_per_cm3": 9.06, "volume_Å3_per_atom": 9.6, "magnetic_order": "none", "formation_energy_with_spin_orbit_eV_per_atom": -0.922, "band_gap_with_spin_orbit_eV": 0.0, "states_at_fermi_level_with_spin_orbit_per_eV_per_atom": 0.18, "dimensions_of_bonding": 3, "is_polar": false, "nearest_neighbours_Å": {"B–B": 1.79, "V–B": 2.28, "Hf–B": 2.44}, "neighbours": {"Hf": "12 B (8 at 2.44, 2 at 2.47 and 2 at 2.49 Å), 2 V at 2.96 Å and 6 Hf (2 at 3.08, 2 at 3.17 and 2 at 3.29 Å)", "V": "7 B (1 at 2.28, 2 at 2.29 and 4 at 2.35 Å), 8 V (4 at 2.79, 2 at 3.08 and 2 at 3.29 Å) and 2 Hf at 2.96 Å", "B1": "3 B (2 at 1.81 and 1 at 1.86 Å), 2 V at 2.29 Å and 4 Hf at 2.44 Å", "B2": "3 B (2 at 1.79 and 1 at 1.86 Å) and 6 Hf (4 at 2.44 and 2 at 2.47 Å)", "B3": "2 B at 1.81 Å (117° apart), 5 V (1 at 2.28 and 4 at 2.35 Å) and 2 Hf at 2.49 Å"}, "lowest_mixture_of_other_formulas": [{"formula": "HfB2", "space_group": "P6/mmm", "share_of_atoms": 0.6, "formation_energy_eV_per_atom": -1.07, "structure_is_from": "the Materials Project"}, {"formula": "VB", "space_group": "Cmcm", "share_of_atoms": 0.4, "formation_energy_eV_per_atom": -0.917, "structure_is_from": "the Materials Project"}], "energy_above_that_mixture_meV_per_atom": 88}, "notes_on_the_results": {"notes": ["No lower state came from starting with parallel or opposed spins.", "Its electrons could fill whole bands, but these overlap the next by at least 0.73 eV."]}, "run_times": {"relaxation_and_ground_state": ["The learned potential PET-OMat, first guess at the structure, which DFT may not use (10 atoms): 7 s on 4 vCPUs (Intel Xeon).", "r²SCAN single point, 9 runs (10 atoms): from 9 s (96 k-points, spin-polarised) to 21 s (336 k-points, spin-polarised, light settings) on 4 vCPUs (AMD EPYC), summing to 2.0 min.", "r²SCAN single point, 4 runs (20 atoms, spin-polarised, light settings): from 11 s to 25 s (both of those: 240 k-points) on 16 vCPUs (AMD EPYC), summing to 68 s.", "r²SCAN relaxation, 2 runs (10 atoms): 7 s (384 k-points, 6 steps) and 12 s (900 k-points, 4 steps) on 16 vCPUs (AMD EPYC).", "r²SCAN single point with band energies, 2 runs (10 atoms, 528 k-points): 7 s (bands at 387 k-points) and 16 s (bands at 1,226 k-points) on 16 vCPUs (AMD EPYC).", "r²SCAN single point with band energies, 2 runs (10 atoms, 528 k-points): 12 s (bands at 50 k-points) and 12 s (bands at 40 k-points) on 4 vCPUs (AMD EPYC).", "r²SCAN single point with density of states (10 atoms, 196 k-points, 1,568-point k-mesh for the density of states): 8 s on 16 vCPUs (AMD EPYC).", "r²SCAN+SOC single point with density of states (10 atoms, 196 k-points, 1,568-point k-mesh for the density of states): 21 s on 16 vCPUs (AMD EPYC).", "Together these used 47 vCPU-minutes."]}}